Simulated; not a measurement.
{"formula": "CaP2O6", "space_group": "Cc", "property": "relaxed structure and formation energy", "method": {"name": "r²SCAN", "program": "dft", "known_error": "On oxides and halides in our tests, it missed measured formation enthalpies by 0.07 eV per atom and volumes by 1% on average. Its competing phases and elements may have used any of our builds. Put on one zero, their energies agreed within 0.13 meV per atom in nine of ten, but about one magnetic run in fifty ended in another state."}, "notes": ["The hull is built from a list of measured and predicted phases of these elements, in the same method. Most of those were relaxed by a learned potential and then loosely by DFT, which in a few left the potential's cell as it was.", "A label such as Ca1 counts that element's sites, in the structure's order.", "The formation energy is relative to fcc Ca, black P (measured enthalpies usually start from red P or else from white P, which lies higher) and O₂ molecules.", "A real form can lie above another if it is made at high pressure or temperature. DFT can also misrank two forms, as r²SCAN puts rutile above anatase, and hcp Co above bcc.", "The gap in r²SCAN is typically 20 to 30% too narrow, by our tests."], "values": {"formation_energy_eV_per_atom": -2.704, "energy_above_hull_meV_per_atom": 18, "cohesive_energy_eV_per_atom": 5.58, "band_gap_eV": 6.52, "gap_is_direct": false, "least_direct_gap_eV": 6.55, "density_g_per_cm3": 2.85, "volume_Å3_per_atom": 12.82, "magnetic_order": "none", "dimensions_of_bonding": 3, "is_polar": true, "nearest_neighbours_Å": {"P–O": 1.48, "Ca–O": 2.29}, "neighbours": {"Ca1 and Ca4": "7 O at 2.31 to 2.74 Å [more O from 3.17 Å]", "Ca2 and Ca3": "7 O (6 at 2.29 to 2.55 and 1 at 2.93 to 2.95 Å) [more O from 3.19 Å]", "P1, P2, P3, P4, P5, P6, P7 and P8": "4 O at 1.48 to 1.61 Å", "O1, O7, O14 and O19": "2 P at 1.58 to 1.59 Å (147 to 158° apart)", "O2, O12, O13 and O24": "2 P at 1.59 to 1.61 Å (129 to 132° apart)", "O3, O4, O8, O15 and O16": "1 P at 1.49 Å and 2 Ca (1 at 2.29 to 2.34 and 1 at 2.69 to 2.95 Å)", "O5, O9, O10, O17, O20, O21 and O22": "1 P at 1.49 to 1.50 Å and 2 Ca at 2.35 to 2.61 Å", "O6, O11, O18 and O23": "1 P at 1.48 Å and 1 Ca at 2.30 to 2.34 Å"}, "shortest_distances_of_other_pairs_Å": {"Ca–P": 3.11, "Ca–Ca": 3.98}, "lowest_mixture_of_other_formulas": [{"formula": "Ca4P6O19", "space_group": "P-1", "share_of_atoms": 0.537, "formation_energy_eV_per_atom": -2.828, "structure_is_from": "the Materials Project"}, {"formula": "Ca2P6O17", "space_group": "P2_1", "share_of_atoms": 0.463, "formation_energy_eV_per_atom": -2.564, "structure_is_from": "the Materials Project"}], "energy_above_that_mixture_meV_per_atom": 2}, "measured": ["Measured at an unlisted temperature: a = 13.683 Å, b = 19.981 Å, c = 6.754 Å and β = 94.51° (Weil et al., Chemistry of Materials, 2007; COD 4001394). The relaxed volume is 0.3% larger. In the measured cell, the relaxed fractional coordinates put the farthest atom 0.31 Å from its measured place.", "Measured on Ca(PO3)2 (tetragonal): density 2.82 g/cm³.", "Measured on Ca(PO3)2 (phase not stated): density 2.82 g/cm³ (298 K).", "Measured on Ca(PO3)2 (amorphous): formation enthalpy -587 kcal/mol (298 K, glassy).", "Measured on Ca(PO3)2 (amorphous): formation enthalpy -587 kcal/mol (298 K).", "Measured: volume 12.78 Å³/atom (273 K, diffraction)."], "structure": {"cell": {"a": 13.694, "b": 20.015, "c": 6.757, "beta": 94.62}, "sites": [["Ca", "4a", 0, 0.0526, 0], ["Ca", "4a", -0.0005, 0.432, 0.508], ["Ca", "4a", 0.2429, 0.3096, 0.5157], ["Ca", "4a", 0.2569, 0.1919, 0.9923], ["P", "4a", 0.0733, 0.2939, 0.1738], ["P", "4a", 0.0854, 0.1681, 0.6642], ["P", "4a", 0.1696, 0.0703, 0.3736], ["P", "4a", 0.1854, 0.4452, 0.8353], ["P", "4a", 0.3173, 0.445, 0.1964], ["P", "4a", 0.3497, 0.0674, 0.6288], ["P", "4a", 0.4196, 0.1774, 0.3646], ["P", "4a", 0.4368, 0.3131, 0.8367], ["O", "4a", 0.0163, 0.2299, 0.2362], ["O", "4a", 0.0295, 0.3059, 0.951], ["O", "4a", 0.0558, 0.3516, 0.3047], ["O", "4a", 0.0768, 0.146, 0.873], ["O", "4a", 0.1029, 0.0159, 0.2922], ["O", "4a", 0.109, 0.4895, 0.9065], ["O", "4a", 0.1126, 0.1048, 0.5414], ["O", "4a", 0.1565, 0.2236, 0.6451], ["O", "4a", 0.1522, 0.3902, 0.6963], ["O", "4a", 0.1785, 0.2745, 0.1696], ["O", "4a", 0.2069, 0.1196, 0.2351], ["O", "4a", 0.2505, 0.4124, 0.0183], ["O", "4a", 0.2586, 0.0347, 0.502], ["O", "4a", 0.2658, 0.4856, 0.7288], ["O", "4a", 0.3183, 0.1124, 0.7867], ["O", "4a", 0.3172, 0.4007, 0.3732], ["O", "4a", 0.3396, 0.2787, 0.8297], ["O", "4a", 0.3515, 0.2301, 0.4209], ["O", "4a", 0.4037, 0.1073, 0.4674], ["O", "4a", 0.4174, 0.0121, 0.6981], ["O", "4a", 0.4175, 0.4629, 0.1406], ["O", "4a", 0.4217, 0.1623, 0.1483], ["O", "4a", 0.4393, 0.3802, 0.745], ["O", "4a", 0.4789, 0.3134, 0.0656]], "relaxed_in": "r²SCAN", "before_relaxation": {"source": "a measured one from the Crystallography Open Database", "space_group": "Cc", "cell": {"a": 13.683, "b": 19.981, "c": 6.754, "beta": 94.51}, "sites": [["Ca", "4a", 0, 0.0559, 0], ["Ca", "4a", 0.0004, 0.4345, 0.507], ["Ca", "4a", 0.245, 0.31, 0.5107], ["Ca", "4a", 0.2532, 0.191, 0.9951], ["P", "4a", 0.0705, 0.2989, 0.1743], ["P", "4a", 0.0846, 0.1704, 0.6558], ["P", "4a", 0.1668, 0.0694, 0.3732], ["P", "4a", 0.1852, 0.4445, 0.8316], ["P", "4a", 0.3179, 0.4456, 0.1898], ["P", "4a", 0.3465, 0.0683, 0.6291], ["P", "4a", 0.4184, 0.1763, 0.3599], ["P", "4a", 0.4339, 0.3075, 0.8367], ["O", "4a", 0.0065, 0.243, 0.249], ["O", "4a", 0.0258, 0.3067, 0.9505], ["O", "4a", 0.0647, 0.3593, 0.2915], ["O", "4a", 0.0775, 0.1482, 0.8628], ["O", "4a", 0.0984, 0.0151, 0.3015], ["O", "4a", 0.1062, 0.486, 0.8958], ["O", "4a", 0.111, 0.1073, 0.5332], ["O", "4a", 0.1535, 0.2256, 0.6364], ["O", "4a", 0.1559, 0.3895, 0.6897], ["O", "4a", 0.1714, 0.272, 0.1751], ["O", "4a", 0.2011, 0.1154, 0.2253], ["O", "4a", 0.2498, 0.4129, 0.016], ["O", "4a", 0.2543, 0.0358, 0.503], ["O", "4a", 0.2656, 0.4867, 0.7281], ["O", "4a", 0.3153, 0.113, 0.7847], ["O", "4a", 0.3214, 0.4011, 0.3621], ["O", "4a", 0.3348, 0.2783, 0.8358], ["O", "4a", 0.349, 0.2296, 0.4052], ["O", "4a", 0.3989, 0.1075, 0.4633], ["O", "4a", 0.4144, 0.0136, 0.698], ["O", "4a", 0.4157, 0.4658, 0.1298], ["O", "4a", 0.4224, 0.1591, 0.1459], ["O", "4a", 0.4435, 0.3702, 0.7288], ["O", "4a", 0.4767, 0.3131, 0.0604]]}}, "notes_on_the_results": {"notes": ["DFT reaches this structure both by itself and after a learned potential has taken the relaxation's first steps. No distortion of lower symmetry was looked for, except any that an order of spins or orbitals brings, so the crystal may be unstable against one.", "Through its 7 O, each Ca shares edges with 2 Ca and 1 P, and corners with 2 Ca and 5 P. Through its 4 O, each P shares an edge with 0 to 1 Ca, and corners with 2 to 3 Ca and 2 P (P–O–P 129 to 158°).", "The crystal lies 18 meV per atom above another structure of this formula, a measured one (COD 4000621) in space group Cc too but with its atoms arranged differently. That structure has a formation energy of −2.721 eV per atom and 13.1 Å³ per atom, and is listed with 36 atoms in its primitive cell. On its own mesh of k-points, that structure's gap is 6.5 eV in r²SCAN.", "The relaxed crystal is itself among the listed phases, one from the Materials Project, and the Materials Project or the COD lists a sample in its space group.", "No moments survive from a start with parallel spins.", "The band gap is indirect, from the zone-boundary point k = (0, 1, 0) to Γ. The least direct gap lies at Γ. Here k is in the reciprocal axes of the conventional cell."]}, "run_times": {"relaxation_and_ground_state": ["The learned potential PET-MAD, first guess at the structure, which DFT may not use (72 atoms): 43 s on 4 vCPUs (Intel Xeon).", "r²SCAN single point (72 atoms, 12 k-points, spin-polarised): 4 s on one H100 GPU.", "r²SCAN single point (72 atoms, 12 k-points, spin-polarised): 37 s on 16 vCPUs (AMD EPYC).", "r²SCAN single point (72 atoms, 45 k-points): 3.2 min on 4 vCPUs (AMD EPYC).", "r²SCAN relaxation (72 atoms, 12 k-points, 7 steps): 5 s on one H100 GPU.", "r²SCAN relaxation (72 atoms, 9 k-points, 7 steps): 2.1 min on 4 vCPUs (Intel Xeon 6975P-C).", "r²SCAN single point with band energies (72 atoms, 12 k-points, bands at 49 k-points): 2.3 min on 16 vCPUs (Intel Xeon Platinum 8488C).", "r²SCAN single point with band energies (72 atoms, 12 k-points, bands at 20 k-points): 3.9 min on 4 vCPUs (Intel Xeon Platinum 8175M).", "Together these used 87 vCPU-minutes and 9 s of an H100."]}}